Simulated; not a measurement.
{"formula": "CsErZnSe3", "space_group": "Cmcm", "property": "relaxed structure and ground state", "method": {"name": "PBEsol", "program": "VASP 6.6.1", "in_general": "The crystal is relaxed with density functional theory in VASP, a plane-wave PAW code, using PBEsol, a GGA functional, with spin. DFT starts from a learned potential's guess (PET-MAD or PET-OMat) where that lies near the starting structure, and from the starting structure too where the guess goes far. A few collinear magnetic orders are tried wherever a moment survives, and the relaxation keeps the starting symmetry unless such an order lowers it. All this is at 0 K, for perfectly ordered crystals, without zero-point energy, spin–orbit coupling, a Hubbard U or long-range dispersion forces. VASP gives the energies, forces and stresses, and our own optimiser moves the atoms and the cell, with the stress corrected for the finite cutoff.", "caveats": ["Holding 4f in the core can leave false steps in formation energy against La and Lu, which keep it in the valence. We haven't measured them in PBEsol. A frozen 4f shell overstates the lanthanides' contraction. In our r²SCAN tests against measured cells, insulators' volumes were typically 2% too large with Pr or Nd and 1 to 2% too small with Dy to Tm, against 0.5% too large with Y, La or Lu.", "Our PAW files hold the 4f electrons of Er in the core, as those of a trivalent ion, so its 4f moments and levels are left out unless a method treats that shell by name."]}, "notes": ["Er is calculated as trivalent, with its 4f electrons held in the core, so their moment and levels are left out.", "Holding 4f in the core can leave false steps in formation energy against La and Lu, which keep it in the valence. We haven't measured them in PBEsol. A frozen 4f shell overstates the lanthanides' contraction. In our r²SCAN tests against measured cells, insulators' volumes were typically 2% too large with Pr or Nd and 1 to 2% too small with Dy to Tm, against 0.5% too large with Y, La or Lu."], "values": {"volume_Å3_per_atom": 28.75, "density_g_per_cm3": 5.8, "formation_energy_eV_per_atom": -1.415, "band_gap_eV": 2.06, "least_direct_gap_eV": 2.09, "magnetic_order_without_4f_moments": "none"}, "structure": {"cell": {"a": 4.075, "b": 15.792, "c": 10.725}, "sites": [["Cs", "4c", 0, 0.256, 0.25], ["Er", "4a", 0, 0, 0], ["Zn", "4c", 0, 0.5372, 0.25], ["Se", "4c", 0, 0.9426, 0.25], ["Se", "8f", 0, 0.3825, 0.5576]], "relaxed_in": "PBEsol", "starting_structure": "a measured one from the Crystallography Open Database", "before_relaxation": {"space_group": "Cmcm", "cell": {"a": 4.117, "b": 15.816, "c": 10.857}, "sites": [["Cs", "4c", 0, 0.2589, 0.25], ["Er", "4a", 0, 0, 0], ["Zn", "4c", 0, 0.5405, 0.25], ["Se", "4c", 0, 0.9456, 0.25], ["Se", "8f", 0, 0.3819, 0.5566]]}}, "measured": ["Measured at 153 K: a = 4.117 Å, b = 15.816 Å and c = 10.857 Å (Mitchell et al., Inorganic Chemistry, 2002; COD 4317674). The relaxed volume is 2.4% smaller. In the measured cell, the relaxed fractional coordinates put every atom within 0.06 Å of its measured place."], "notes_on_the_results": {"notes": ["Relaxed CsErZnSe₃: space group Cmcm, 12 atoms in the primitive cell, 28.75 Å³ per atom, 5.80 g/cm³", "Neighbours: Cs has 8 Se (2 at 3.58, 4 at 3.63 and 2 at 3.86 Å). Er has 6 Se (4 at 2.82 and 2 at 2.83 Å) [ErSe₆ octahedron]. Zn has 4 Se (2 at 2.42 and 2 at 2.53 Å) [ZnSe₄ tetrahedron, angles 108 to 117°]. Se1 has 2 Zn at 2.53 Å (108° apart), 2 Er at 2.83 Å and 2 Cs at 3.58 Å. Se2 has 1 Zn at 2.42 Å, 2 Er at 2.82 Å and 3 Cs (2 at 3.63 and 1 at 3.86 Å). The shortest Er–Zn distance is 3.42 Å.", "Formation energy: −1.415 eV per atom, from bcc Cs (space group Im-3m), hcp Er (space group P6_3/mmc), hcp Zn (space group P6_3/mmc) and trigonal Se (space group P3_121).", "Magnetism: no moments survive from a start with parallel spins. Er's 4f moment is left out, since its 4f electrons are held in the core.", "Band gap (PBEsol): 2.06 eV, indirect, from Γ to the zone-boundary point k = (0, 1, 0). The least direct gap is 2.09 eV, at Γ. Here k is in the reciprocal axes of the conventional cell."]}, "run_times": {"this_calculation": ["The learned potential PET-OMat, first guess at the structure, which DFT may not use (12 atoms): 10 s on 4 vCPUs (AMD EPYC).", "VASP, PBEsol single point, 2 runs (12 atoms): 43 s (81 k-points) and 2.1 min (20 k-points, spin-polarised, light settings) on 16 vCPUs.", "The learned potential PET-OMat, finite-difference Hessian to precondition DFT's relaxation (12 atoms): 15 s on 4 vCPUs (AMD EPYC).", "VASP, PBEsol relaxation (12 atoms, 20 k-points, 3 steps): 1.8 min on 16 vCPUs (AMD EPYC).", "VASP, PBEsol single point with band energies (12 atoms, 48 k-points, bands at 61 k-points): 3.0 min on 16 vCPUs (AMD EPYC).", "Together these used 2.1 vCPU-hours."]}}